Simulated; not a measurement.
{"material": "amorphous SiO₂/largely crystalline HfO₂ with an oxide layer of 50% Sc and 50% Y", "family": "dipole layers between amorphous silica and largely crystalline hafnia", "design": {"dopant": "Y", "codopant": "Sc", "share": 50}, "added_cations_1e14_per_cm2": {"Sc": 3.63, "Y": 3.63}, "method": "Learned potentials made this structure. NEP89 quenched the two films, and PET-MAD relaxed them, and then, with every mass set to 25 u, melted the middle of the stack at 5000 K, held it at 3200 K for 4.5 ps, cooled it to 1400 K in 9 ps and then to 100 K, and relaxed it. r²SCAN at 500 eV (PAW, Γ point, dipole correction) then relaxed it for up to 12 steps, towards 0.12 eV/Å. Atoms tagged 0 stayed where the potentials put them, and those tagged 2 moved as one body. The undoped stacks' and crystalline oxides' values were calculated beforehand in the DFT code, with the same PAW files. A threshold shift is the vacuum step of a blank, which is the same stack with a layer of HfO₂, less this stack's.", "check_against_measurements": "This method missed its check: for six elements, differences between mean shifts were 0.32 V off, where 0.25 was allowed and predicting no change gives 0.44. That supports a large change's direction, and not its size. The other quantities are unchecked. Measured with Sc alone, in other stacks: −0.05 V for a whole film of its oxide, with fixed charge taken out (Adachi et al., ECS Transactions 11(4), 157, 2007). Measured with Y alone, in other stacks: −0.14 V for 0.1 nm of its oxide, and −0.22 V for 0.7 nm (Zheng et al., IEEE Transactions on Electron Devices, 2022).", "limits": "There is no silicon channel, gate metal or fixed charge, and the layer was put at the interface by hand. The potentials have no explicit long-range electrostatics. PET-MAD's energies favour large dipoles more than r²SCAN's do, so it probably exaggerates differences between layers. The slab's free faces can set its gap. The melt's height is fixed by an assumed volume for each oxide, which the added thickness mostly repeats.", "note": "This is one small glass. Its step scatters from glass to glass by 0.6 to 1.2 V, depending on the layer, so only the mean of many is a prediction. A state's shares are as the DFT code divides it among the atoms, and another division would give other shares.", "zero_of_the_shifts": "The blank only adds HfO₂ to HfO₂, which should shift nothing, yet its vacuum step lies 0.26 ± 0.05 V from that of the stack with no layer, for an unknown cause. So the zero of these shifts is unsure by about that much, and those from the blank were mostly more negative than the measured ones.", "threshold_shift_of_all_cells_V": {"mean": -0.287, "standard_error": 0.081, "cells": 128, "mean_from_the_stack_with_no_layer": -0.023}, "r2SCAN": {"vacuum_step_hafnia_less_silica_eV": -0.126, "slab_gap_eV": 4.013, "highest_filled_state_shares": {"O": 0.96, "Si": 0.0, "Hf": 0.04, "Y": 0.0, "Sc": 0.0}, "lowest_empty_state_shares": {"O": 0.59, "Si": 0.17, "Hf": 0.01, "Y": 0.22, "Sc": 0.01}, "threshold_shift_V": -1.399, "largest_force_left_eV_per_angstrom": 0.059, "dopants": {"Sc": {"effective_coordination_number": 4.82, "oxygen_bond_angstrom": 2.082, "share_of_its_oxygens_on_Si": 0.38, "share_of_its_oxygens_on_Hf": 0.56}, "Y": {"effective_coordination_number": 5.15, "oxygen_bond_angstrom": 2.262, "share_of_its_oxygens_on_Si": 0.35, "share_of_its_oxygens_on_Hf": 0.53}}, "Si_O_Si_bridges": 41, "oxygens_on_one_Si": 14, "O_O_bonds": 0}, "structure_from_the_learned_potentials": {"cell_angstrom": [10.5, 10.5, 29.0], "elements": "O Si Si O O O Si O O O O Si O Si Si O Si Si O O O Si Si O O O O O O O O O Si O O O Si Si O O O Si O O O O Si O Si O Si O O O O Si O O Si Si O O Si Si O O Si O Si O O O Hf O O Hf O O Hf O O O Hf Hf Hf O O Hf O O Hf O O Hf O O O Hf O O O O O O Hf Hf O O O O O O O O O O O Hf Hf O O O O O O Hf Hf O O Hf O O Hf Hf Hf O O O O Hf O Hf Hf Hf Y O Y O Sc O O O O Y O O O O O O Sc Sc Y Sc", "tags": "11011110011110101111101110110111100101000000001100000110011111001001000012212211222112212211122211111112211121121222122111212212221122222111122111111111111111111111", "positions_angstrom": [[1.595, 2.573, 9.532], [1.915, 8.128, 9.311], [0.545, 3.571, 8.81], [1.124, 2.433, 12.118], [10.089, 4.214, 9.987], [8.759, 2.842, 11.808], [5.853, 10.15, 15.11], [4.433, 6.752, 5.223], [5.133, 9.379, 5.719], [8.777, 9.179, 10.439], [4.781, 5.345, 9.484], [9.643, 7.827, 10.601], [5.605, 6.391, 13.845], [8.955, 9.348, 6.86], [6.757, 7.362, 14.398], [5.259, 4.156, 5.279], [9.165, 6.106, 12.918], [5.374, 6.925, 16.837], [0.284, 1.516, 17.125], [5.217, 2.142, 9.709], [0.519, 3.405, 15.287], [8.358, 6.497, 8.113], [3.61, 9.936, 11.043], [6.798, 1.029, 15.007], [4.254, 10.393, 15.0], [4.256, 7.725, 7.66], [9.012, 6.72, 9.578], [9.811, 7.35, 12.111], [6.817, 6.023, 8.037], [6.433, 8.955, 14.12], [8.396, 0.243, 17.806], [6.781, 7.187, 16.044], [5.86, 0.704, 9.424], [9.848, 2.943, 7.836], [9.446, 10.3, 8.073], [3.337, 9.244, 12.432], [4.066, 5.213, 5.657], [1.154, 1.526, 10.811], [5.896, 3.523, 7.689], [5.955, 1.586, 5.764], [10.474, 4.151, 5.546], [6.244, 3.152, 6.143], [1.408, 8.662, 7.896], [2.59, 8.597, 5.656], [10.284, 9.016, 5.934], [8.441, 7.936, 7.433], [8.593, 4.084, 10.806], [10.309, 0.788, 10.311], [6.064, 0.06, 6.377], [7.864, 3.404, 5.957], [1.165, 8.214, 6.363], [2.559, 4.74, 5.209], [1.379, 4.453, 7.712], [7.504, 0.735, 9.588], [2.668, 0.844, 10.894], [1.242, 4.994, 6.161], [0.971, 6.608, 6.192], [2.51, 6.588, 9.259], [6.716, 2.418, 15.937], [8.988, 0.058, 9.615], [5.147, 10.277, 10.587], [7.306, 4.172, 9.76], [9.262, 3.897, 6.621], [3.867, 6.323, 8.45], [3.1, 9.049, 9.798], [5.434, 0.229, 7.877], [4.122, 8.143, 6.062], [0.674, 8.176, 10.276], [6.134, 4.733, 8.75], [9.126, 5.378, 7.263], [7.634, 10.082, 6.22], [3.843, 5.244, 7.256], [5.592, 1.742, 19.328], [5.494, 7.685, 21.974], [5.493, 10.409, 21.78], [10.052, 3.51, 17.204], [8.993, 7.685, 21.972], [7.245, 5.199, 23.735], [1.618, 8.542, 19.831], [2.265, 10.159, 18.872], [8.996, 10.408, 21.781], [0.243, 2.758, 23.785], [8.993, 3.906, 23.362], [8.978, 6.069, 19.403], [4.542, 4.661, 13.888], [3.742, 5.2, 23.736], [8.992, 2.434, 21.972], [4.078, 3.636, 16.85], [3.743, 8.008, 23.787], [7.243, 2.757, 23.791], [9.017, 0.122, 19.662], [0.177, 1.286, 20.104], [2.76, 5.189, 16.639], [8.995, 9.155, 23.364], [0.244, 8.007, 23.787], [0.244, 10.45, 23.738], [4.626, 3.804, 12.219], [1.829, 5.464, 18.479], [3.54, 4.437, 18.88], [3.686, 1.747, 20.115], [7.067, 6.442, 20.138], [9.093, 7.315, 17.91], [1.861, 7.573, 18.104], [0.242, 5.2, 23.736], [1.994, 3.905, 23.362], [1.4, 5.243, 15.052], [3.91, 6.963, 20.173], [6.048, 9.668, 16.633], [7.243, 10.448, 23.738], [4.99, 10.197, 19.046], [4.135, 7.639, 16.108], [8.995, 5.159, 21.778], [6.007, 3.645, 19.499], [1.994, 10.408, 21.781], [5.494, 5.159, 21.779], [5.494, 2.434, 21.975], [7.564, 9.052, 19.636], [5.494, 3.906, 23.362], [7.243, 6.57, 22.262], [10.222, 5.062, 13.56], [10.312, 1.11, 14.331], [0.44, 6.406, 20.027], [1.994, 2.434, 21.973], [7.299, 1.235, 20.185], [3.744, 2.758, 23.788], [3.743, 1.319, 22.264], [5.278, 5.409, 19.495], [7.244, 8.007, 23.789], [1.993, 5.159, 21.779], [1.994, 9.155, 23.363], [8.828, 4.371, 18.535], [5.344, 5.368, 17.304], [0.243, 6.569, 22.261], [5.494, 9.156, 23.364], [0.242, 1.319, 22.262], [1.993, 7.686, 21.971], [3.743, 10.449, 23.739], [3.253, 3.363, 14.986], [1.047, 3.556, 18.647], [1.914, 1.685, 19.082], [5.612, 7.613, 18.29], [7.243, 1.32, 22.264], [3.743, 6.57, 22.261], [5.723, 8.682, 19.997], [3.699, 3.136, 10.558], [2.918, 5.843, 13.821], [2.899, 8.227, 14.305], [5.808, 3.612, 15.281], [10.066, 2.832, 13.345], [3.065, 1.88, 17.323], [0.333, 5.43, 16.963], [1.005, 7.216, 14.99], [8.285, 5.345, 11.793], [1.792, 1.413, 15.402], [8.207, 6.832, 13.987], [9.222, 9.145, 15.992], [1.857, 9.617, 15.894], [5.781, 2.158, 17.281], [8.305, 2.695, 16.163], [10.334, 9.087, 19.684], [7.781, 8.786, 17.413], [0.308, 8.076, 16.595], [3.743, 9.672, 17.192], [9.239, 0.631, 15.965]]}, "structure_after_r2SCAN": {"cell_angstrom": [10.5, 10.5, 29.0], "elements": "O Si Si O O O Si O O O O Si O Si Si O Si Si O O O Si Si O O O O O O O O O Si O O O Si Si O O O Si O O O O Si O Si O Si O O O O Si O O Si Si O O Si Si O O Si O Si O O O Hf O O Hf O O Hf O O O Hf Hf Hf O O Hf O O Hf O O Hf O O O Hf O O O O O O Hf Hf O O O O O O O O O O O Hf Hf O O O O O O Hf Hf O O Hf O O Hf Hf Hf O O O O Hf O Hf Hf Hf Y O Y O Sc O O O O Y O O O O O O Sc Sc Y Sc", "tags": "11011110011110101111101110110111100101000000001100000110011111001001000012212211222112212211122211111112211121121222122111212212221122222111122111111111111111111111", "positions_angstrom": [[1.574, 2.582, 9.56], [1.9, 8.125, 9.318], [0.545, 3.571, 8.81], [1.06, 2.414, 12.159], [10.084, 4.231, 9.978], [8.714, 2.859, 11.776], [5.624, 10.163, 15.137], [4.433, 6.752, 5.223], [5.133, 9.379, 5.719], [8.765, 9.181, 10.416], [4.784, 5.355, 9.477], [9.621, 7.829, 10.604], [5.483, 6.385, 13.842], [8.955, 9.348, 6.86], [6.594, 7.384, 14.422], [5.259, 4.156, 5.279], [9.033, 6.145, 12.922], [5.156, 6.951, 16.847], [0.064, 1.58, 17.145], [5.218, 2.152, 9.709], [0.333, 3.444, 15.293], [8.358, 6.497, 8.113], [3.584, 9.941, 11.039], [6.532, 1.06, 15.021], [4.02, 10.371, 15.008], [4.256, 7.725, 7.66], [9.012, 6.72, 9.573], [9.718, 7.377, 12.126], [6.817, 6.023, 8.037], [6.246, 8.972, 14.157], [8.176, 0.292, 17.811], [6.584, 7.2, 16.068], [5.846, 0.708, 9.429], [9.848, 2.943, 7.836], [9.446, 10.3, 8.073], [3.289, 9.241, 12.414], [4.066, 5.213, 5.657], [1.121, 1.532, 10.842], [5.896, 3.523, 7.689], [5.955, 1.586, 5.764], [10.474, 4.151, 5.546], [6.244, 3.152, 6.143], [1.408, 8.662, 7.896], [2.59, 8.597, 5.656], [10.284, 9.016, 5.934], [8.441, 7.936, 7.433], [8.579, 4.109, 10.794], [10.285, 0.799, 10.309], [6.064, 0.06, 6.377], [7.864, 3.404, 5.957], [1.165, 8.214, 6.363], [2.559, 4.74, 5.209], [1.379, 4.453, 7.712], [7.489, 0.735, 9.576], [2.639, 0.85, 10.894], [1.242, 4.994, 6.161], [0.971, 6.608, 6.192], [2.505, 6.594, 9.246], [6.482, 2.443, 15.96], [8.973, 0.065, 9.61], [5.123, 10.281, 10.582], [7.312, 4.167, 9.732], [9.262, 3.897, 6.621], [3.867, 6.323, 8.45], [3.079, 9.064, 9.785], [5.434, 0.229, 7.877], [4.122, 8.143, 6.062], [0.666, 8.148, 10.298], [6.134, 4.733, 8.75], [9.126, 5.378, 7.263], [7.634, 10.082, 6.22], [3.843, 5.244, 7.256], [5.278, 1.778, 19.337], [5.174, 7.754, 21.985], [5.173, 10.477, 21.792], [9.815, 3.599, 17.193], [8.674, 7.753, 21.984], [6.926, 5.267, 23.747], [1.324, 8.601, 19.854], [1.948, 10.212, 18.856], [8.676, 10.477, 21.792], [-0.077, 2.827, 23.797], [8.674, 3.974, 23.374], [8.694, 6.14, 19.433], [4.362, 4.706, 13.904], [3.423, 5.268, 23.747], [8.672, 2.503, 21.984], [3.845, 3.69, 16.875], [3.423, 8.076, 23.799], [6.923, 2.826, 23.802], [8.717, 0.181, 19.689], [-0.136, 1.366, 20.105], [2.53, 5.242, 16.676], [8.675, 9.224, 23.375], [-0.076, 8.076, 23.798], [-0.075, 10.518, 23.749], [4.465, 3.84, 12.235], [1.569, 5.53, 18.502], [3.267, 4.515, 18.908], [3.37, 1.797, 20.124], [6.764, 6.513, 20.141], [8.846, 7.369, 17.94], [1.582, 7.645, 18.106], [-0.077, 5.268, 23.747], [1.674, 3.974, 23.373], [1.228, 5.288, 15.064], [3.591, 7.036, 20.182], [5.81, 9.692, 16.661], [6.924, 10.516, 23.749], [4.68, 10.237, 19.056], [3.928, 7.638, 16.071], [8.676, 5.227, 21.789], [5.706, 3.684, 19.497], [1.675, 10.476, 21.792], [5.174, 5.228, 21.791], [5.174, 2.503, 21.986], [7.259, 9.112, 19.613], [5.174, 3.974, 23.374], [6.923, 6.639, 22.273], [10.076, 5.091, 13.56], [10.136, 1.149, 14.349], [0.156, 6.475, 20.035], [1.674, 2.502, 21.984], [6.982, 1.283, 20.192], [3.424, 2.827, 23.8], [3.424, 1.387, 22.275], [4.992, 5.445, 19.541], [6.924, 8.075, 23.801], [1.673, 5.227, 21.79], [1.674, 9.223, 23.374], [8.591, 4.474, 18.511], [5.123, 5.402, 17.332], [-0.077, 6.638, 22.272], [5.175, 9.224, 23.375], [-0.078, 1.388, 22.274], [1.673, 7.754, 21.982], [3.424, 10.518, 23.75], [3.046, 3.44, 15.003], [0.779, 3.636, 18.638], [1.608, 1.725, 19.08], [5.298, 7.683, 18.286], [6.923, 1.388, 22.275], [3.423, 6.639, 22.273], [5.424, 8.731, 20.004], [3.674, 3.129, 10.547], [2.76, 5.906, 13.836], [2.7, 8.283, 14.3], [5.602, 3.65, 15.295], [9.962, 2.85, 13.367], [2.825, 1.96, 17.353], [0.097, 5.517, 16.921], [0.811, 7.255, 14.96], [8.212, 5.373, 11.758], [1.598, 1.443, 15.451], [8.053, 6.873, 13.976], [9.009, 9.191, 16.009], [1.63, 9.651, 15.9], [5.546, 2.188, 17.297], [8.075, 2.717, 16.177], [10.041, 9.15, 19.761], [7.554, 8.843, 17.432], [0.07, 8.066, 16.581], [3.48, 9.629, 17.223], [9.045, 0.676, 15.997]]}, "run_times": ["melt and quench of 2 cells with the learned potential PET-MAD, 64 runs (164 atoms): 2,066 to 5,312 s each on 4 vCPUs (AMD EPYC, Intel Xeon).", "r²SCAN relaxation, 128 runs (164 atoms): 88 to 698 s each on 16 vCPUs (AMD EPYC, Intel Xeon).", "HSE06 single point, 4 runs (164 atoms): 453 to 908 s each on 16 vCPUs (AMD EPYC, Intel Xeon)."]}